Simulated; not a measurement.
{"formula": "PtS2", "space_group": "P-3m1", "property": "point defect", "of": {"defect": "Eu on Pt's site"}, "method": {"name": "HSE06 supercell at one k-point, with the atoms held where r²SCAN+rVV10 left them after a search in PBEsol, and corrected for its size", "program": "VASP 6.6.1, with our DFT code for the band gap and the permittivities, and pydefect 0.10.1 for the correction", "known_error": "Levels of a 4f shell weren't checked against measurement, but in r²SCAN Eu's lay 1.1 and 2.9 eV nearer the valence band, in two crystals, than an empirical model of spectra puts them."}, "notes": ["Charges from +1 to −3 were calculated, in a supercell of 54 atoms whose images lie 10.7 Å apart. There, at one mean-value k-point, away from Γ, VASP relaxed 16 defect structures with PBEsol, and then, with r²SCAN+rVV10, the best at each charge that the defect held. A relaxation stops, often at its first step in the second functional, once it is predicted to gain under 4 meV more in the first or 8 meV in the second, and that gain is counted. One that runs out of steps may have up to 50 meV left. The size correction (after Kumagai and Oba) uses a static permittivity of 9.8 to 19.3 by axis.", "VASP then ran HSE06 on three of the defect's structures and on the perfect cell, with the atoms held. Those are the states that were stable in r²SCAN or might become so, with any other spin that lay lowest in PBEsol but that neither of the two could hold, and the hybrid hasn't tested any other charge. The valence-band top is the perfect cell's highest level, moved by r²SCAN's step from its k-point to the true top, and the gap of 1.2 eV is HSE06's by our DFT code. These values leave out spin–orbit coupling, which widens the ground state's gap by 0.05 eV.", "Each charge's spin was set by Hund's rule. Only the nearest neighbours are listed, so longer bonds may be left out."], "caution": "Some of these results are doubtful; see the notes after them.", "structure": {"cell": {"a": 3.552, "c": 5.128}, "sites": [["Pt", "1a", 0, 0, 0], ["S", "2d", "1/3", "2/3", 0.2391]], "relaxed_in": "r²SCAN+rVV10", "starting_structure": "a calculated one from the Open Quantum Materials Database"}, "values": {"host_band_gap_eV": 1.22, "further_charges_may_be_stable": true}, "ground_state": {"method": "r²SCAN+rVV10", "program": "our DFT code", "energy_above_hull_meV_per_atom": 0, "magnetic_order": "none"}, "notes_on_the_results": {"notes": ["As the Fermi level rises through the gap, the defect's charge goes from 0 to −1. (0/−1) isn't settled: at a charge of 0, a further hole may well be held like the one before it, but this method can't show by how much. It isn't known whether the defect can turn positive.", "Counting from the valence-band top, the study from r²SCAN+rVV10's energies, in the same gap, has (0/−1) at 0.54 eV.", "At a charge of −1, with six unpaired electrons and 97% of the atoms' spin on one Eu, it has 6 S at 2.70 Å, where Pt had 6 S at 2.39 Å.", "In HSE06 some of the charge is in a band at a charge of 0 and −2, so those are left out.", "Where Eu has a partly filled d or f shell, its levels are less sure, since its structures and spins come from semilocal functionals, and a hybrid too can misplace such a shell. Spin–orbit coupling is left out, though it is strong in the f shell of Eu. This method has missed carriers that trap themselves on low-spin Co in its oxides, so it may miss one on Pt here, and a level near a band edge may in truth be deeper.", "These further numbers aren't settled. A state at a charge of 0 isn't counted, since some of the charge is in a band. If it is counted, then by HSE06's own states, at 0, −1 and −2, (0/−1) lies 0.27 eV above the valence-band top. The energy of so spread a hole depends on the cell. At its one k-point, the perfect crystal's highest filled level lies 0.16 eV below the valence-band top, and the hole gains up to 0.13 eV by exchange with itself.", "The remaining notes are on the crystal's structure and ground state.", "The crystal's relaxation began in space group C2/m with 3 atoms in the primitive cell, and ended within 0.03 Å of the higher symmetry of space group P-3m1.", "At its size, the gap in r²SCAN+rVV10 is typically 20 to 40% too narrow, by our tests, and can be under half the real one."]}, "run_times": {"this_property": ["Our DFT code, r²SCAN single point, 2 runs (3 atoms): 4 s (240 k-points) and 8 s (864 k-points) on 4 vCPUs.", "Our DFT code, r²SCAN single point with band energies, 3 runs (3 atoms, 450 k-points): from 4 s (bands at 47 k-points) to 7 s (bands at 232 k-points) on 4 vCPUs, summing to 15 s.", "Our DFT code, HSE06 single point with band energies (3 atoms, 288 k-points, bands at 3 k-points): 12 s on 16 vCPUs (AMD EPYC).", "Our DFT code, HSE06 single point (3 atoms, 288 k-points): 9 s on 16 vCPUs (Intel Xeon).", "Our DFT code, r²SCAN single point with band energies (3 atoms, 384 k-points, bands at 4 k-points): 4 s on 4 vCPUs (Intel Xeon).", "Our DFT code, r²SCAN DFPT Γ-point phonons, permittivity and Born charges with their ground state (3 atoms, 450 k-points, 1,323-point k-mesh for the density and further k-points of its own for the field's response): 48 s on 4 vCPUs (Intel Xeon).", "pydefect, finite-size charge corrections, 18 runs: 2 to 3 s each on 4 vCPUs, summing to 39 s.", "Its runs, timed or not, include those on the perfect crystal, and the semilocal search for the defect's structures."]}}